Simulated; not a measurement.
{"material": "amorphous SiO₂/largely crystalline HfO₂ with an oxide layer of Pa", "family": "dipole layers between amorphous silica and largely crystalline hafnia", "design": {"dopant": "Pa", "codopant": null, "share": 50}, "added_cations_1e14_per_cm2": {"Pa": 7.26}, "method": "Learned potentials made this structure. NEP89 quenched the two films, and PET-MAD relaxed them, and then, with every mass set to 25 u, melted the middle of the stack at 5000 K, held it at 3200 K for 4.5 ps, cooled it to 1400 K in 9 ps and then to 100 K, and relaxed it. r²SCAN at 500 eV (PAW, Γ point, dipole correction) then relaxed it for up to 12 steps, towards 0.12 eV/Å. Atoms tagged 0 stayed where the potentials put them, and those tagged 2 moved as one body. The undoped stacks' and crystalline oxides' values were calculated beforehand in the DFT code, with the same PAW files. A threshold shift is the vacuum step of a blank, which is the same stack with a layer of HfO₂, less this stack's.", "check_against_measurements": "This method missed its check: for six elements, differences between mean shifts were 0.32 V off, where 0.25 was allowed and predicting no change gives 0.44. That supports a large change's direction, and not its size. The other quantities are unchecked. No measured shift was compared for Pa.", "limits": "There is no silicon channel, gate metal or fixed charge, and the layer was put at the interface by hand. The potentials have no explicit long-range electrostatics. PET-MAD's energies favour large dipoles more than r²SCAN's do, so it probably exaggerates differences between layers. The slab's free faces can set its gap. The melt's height is fixed by an assumed volume for each oxide, which the added thickness mostly repeats.", "note": "This is one small glass. Its step scatters from glass to glass by 0.6 to 1.2 V, depending on the layer, so only the mean of many is a prediction. A state's shares are as the DFT code divides it among the atoms, and another division would give other shares.", "zero_of_the_shifts": "The blank only adds HfO₂ to HfO₂, which should shift nothing, yet its vacuum step lies 0.26 ± 0.05 V from that of the stack with no layer, for an unknown cause. So the zero of these shifts is unsure by about that much, and those from the blank were mostly more negative than the measured ones.", "threshold_shift_of_all_cells_V": {"mean": -0.263, "standard_error": 0.056, "cells": 127, "mean_from_the_stack_with_no_layer": 0.001}, "r2SCAN": {"vacuum_step_hafnia_less_silica_eV": -1.178, "slab_gap_eV": 2.672, "highest_filled_state_shares": {"O": 0.95, "Si": 0.0, "Hf": 0.05, "Pa": 0.0}, "lowest_empty_state_shares": {"O": 0.1, "Si": 0.0, "Hf": 0.0, "Pa": 0.89}, "threshold_shift_V": -0.44, "largest_force_left_eV_per_angstrom": 0.161, "dopants": {"Pa": {"effective_coordination_number": 5.31, "oxygen_bond_angstrom": 2.165, "share_of_its_oxygens_on_Si": 0.38, "share_of_its_oxygens_on_Hf": 0.47}}, "Si_O_Si_bridges": 39, "oxygens_on_one_Si": 18, "O_O_bonds": 0}, "structure_from_the_learned_potentials": {"cell_angstrom": [10.5, 10.5, 30.0], "elements": "O O O O Si O Si O O O O O Si O O Si Si Si O Si Si O O O Si O Si O O Si O O O Si O O O O O Si Si O O Si O O O O O Si Si O O O O O O Si Si O Si O O O Si Si O O Si O O Si O O Hf Hf O O O O O O O O O Hf Hf O Hf O Hf Hf Hf Hf O O Hf O Hf O O O O O O O O Hf Hf O Hf Hf Hf O O O Hf O O O O O O Hf O Hf O O O O O O Hf Hf O O O Hf O O O O Hf Hf O Pa Pa O O O O O O O O O Pa O O O O Pa O O Pa O Pa Pa O O Pa O", "tags": "1011000011011110101110010000111011011111000100010111010000001110010100101121121211222112121112222122121112122222112222212112111112122121111222121111111111111111111111111111", "positions_angstrom": [[9.755, 1.712, 16.775], [8.443, 6.073, 7.909], [3.84, 5.285, 13.338], [2.287, 0.921, 12.752], [9.724, 2.888, 8.391], [2.887, 0.908, 8.095], [4.263, 3.494, 7.063], [10.034, 6.24, 5.9], [0.595, 9.212, 10.336], [2.686, 2.109, 17.374], [4.219, 4.968, 6.396], [1.304, 7.367, 19.287], [3.489, 1.78, 9.309], [3.136, 6.64, 11.023], [4.52, 7.774, 12.985], [7.697, 0.242, 5.92], [1.751, 2.204, 11.887], [8.454, 5.959, 6.276], [8.006, 2.506, 11.888], [2.23, 5.964, 19.408], [3.106, 3.957, 13.95], [3.634, 6.554, 8.258], [2.22, 6.694, 6.094], [9.244, 1.867, 9.55], [1.938, 1.7, 7.009], [7.77, 4.581, 5.686], [6.352, 8.117, 6.18], [4.83, 7.526, 6.036], [8.353, 5.722, 10.737], [5.24, 9.956, 10.423], [7.369, 4.045, 9.224], [3.028, 2.708, 6.307], [8.908, 8.764, 9.017], [8.594, 5.162, 9.233], [8.655, 2.882, 7.203], [10.49, 10.5, 18.765], [9.465, 7.937, 11.958], [4.726, 5.062, 16.463], [2.388, 2.106, 10.426], [9.203, 1.69, 11.144], [7.491, 9.409, 8.564], [9.236, 10.458, 5.477], [0.541, 7.594, 7.994], [10.141, 9.358, 11.699], [6.641, 9.567, 5.448], [3.904, 3.24, 8.655], [10.012, 4.357, 9.025], [6.755, 9.838, 9.903], [6.643, 8.289, 7.763], [4.167, 6.98, 9.783], [3.349, 6.693, 12.647], [0.19, 8.7, 16.746], [7.672, 0.173, 7.555], [7.087, 7.942, 13.6], [0.144, 10.117, 7.762], [0.609, 8.67, 5.593], [5.844, 3.1, 6.892], [0.024, 8.908, 8.842], [0.727, 7.261, 6.394], [7.322, 1.73, 5.368], [5.585, 8.309, 14.071], [7.959, 0.922, 14.098], [4.452, 8.606, 9.934], [1.306, 0.767, 5.837], [0.179, 10.134, 6.131], [1.301, 0.359, 13.923], [0.671, 2.4, 7.81], [2.119, 4.234, 15.216], [3.73, 6.478, 6.66], [7.495, 7.1, 5.634], [4.688, 0.854, 9.807], [7.357, 3.101, 6.275], [9.896, 5.359, 20.95], [4.814, 1.81, 20.942], [7.344, 7.139, 24.204], [6.179, 0.207, 20.48], [2.449, 10.237, 19.467], [8.492, 1.889, 24.631], [7.32, 2.038, 20.199], [8.818, 3.641, 22.818], [5.081, 5.367, 21.011], [10.214, 9.027, 20.995], [3.242, 5.386, 24.629], [0.845, 3.636, 22.626], [0.806, 8.889, 24.584], [1.721, 8.925, 18.02], [4.166, 6.886, 17.024], [8.494, 8.887, 24.632], [5.985, 3.665, 20.354], [6.093, 3.641, 22.619], [1.214, 8.037, 14.938], [0.827, 0.279, 20.56], [9.634, 7.227, 20.27], [7.345, 3.639, 24.205], [3.248, 8.893, 24.628], [6.052, 8.891, 24.573], [4.684, 8.891, 23.098], [7.496, 10.241, 18.989], [9.936, 8.89, 23.109], [3.247, 1.89, 24.628], [6.694, 5.299, 12.822], [3.564, 3.639, 22.811], [9.814, 7.294, 14.767], [2.257, 7.186, 16.439], [5.024, 0.306, 18.845], [3.568, 7.14, 22.818], [4.151, 2.817, 14.504], [4.684, 1.891, 23.098], [7.348, 0.138, 24.205], [0.803, 1.891, 24.586], [9.935, 1.89, 23.11], [2.097, 3.638, 24.208], [3.527, 1.621, 19.171], [10.062, 1.858, 20.937], [8.817, 7.142, 22.813], [6.047, 5.39, 24.576], [2.097, 7.139, 24.209], [6.094, 7.138, 22.617], [0.846, 7.142, 22.625], [7.479, 3.068, 17.411], [3.567, 0.142, 22.812], [3.699, 6.472, 18.971], [5.356, 10.284, 12.0], [2.102, 0.139, 24.21], [0.403, 9.691, 13.131], [8.888, 7.672, 16.548], [3.643, 9.06, 17.334], [1.963, 2.164, 20.278], [5.186, 8.904, 20.906], [0.8, 5.394, 24.577], [7.737, 7.588, 20.364], [8.49, 5.392, 24.628], [4.681, 5.389, 23.1], [5.868, 7.106, 20.239], [6.051, 1.892, 24.572], [5.289, 7.677, 15.549], [9.352, 6.708, 18.318], [0.692, 3.777, 20.459], [5.801, 7.701, 18.206], [8.82, 0.139, 22.819], [0.846, 0.138, 22.629], [6.095, 0.139, 22.619], [8.427, 4.853, 17.832], [9.931, 5.393, 23.104], [7.719, 9.238, 16.481], [1.018, 3.252, 16.772], [8.484, 6.424, 13.076], [7.8, 5.997, 16.342], [7.064, 5.018, 19.324], [0.12, 2.213, 11.793], [6.8, 3.129, 14.612], [2.209, 3.506, 12.679], [5.266, 2.682, 11.993], [4.821, 3.191, 18.739], [5.463, 9.88, 14.528], [5.731, 1.186, 16.288], [8.794, 1.438, 18.592], [1.578, 4.748, 18.473], [9.128, 0.1, 11.469], [9.888, 4.3, 16.236], [5.434, 6.022, 10.116], [5.444, 3.194, 16.448], [9.866, 3.458, 18.806], [1.981, 7.131, 13.369], [8.938, 2.658, 14.4], [0.509, 1.653, 14.511], [6.372, 4.323, 11.056], [5.844, 1.304, 13.425], [9.348, 4.492, 13.528], [1.979, 9.911, 15.029], [5.78, 9.611, 17.093], [2.116, 5.206, 20.81]]}, "structure_after_r2SCAN": {"cell_angstrom": [10.5, 10.5, 30.0], "elements": "O O O O Si O Si O O O O O Si O O Si Si Si O Si Si O O O Si O Si O O Si O O O Si O O O O O Si Si O O Si O O O O O Si Si O O O O O O Si Si O Si O O O Si Si O O Si O O Si O O Hf Hf O O O O O O O O O Hf Hf O Hf O Hf Hf Hf Hf O O Hf O Hf O O O O O O O O Hf Hf O Hf Hf Hf O O O Hf O O O O O O Hf O Hf O O O O O O Hf Hf O O O Hf O O O O Hf Hf O Pa Pa O O O O O O O O O Pa O O O O Pa O O Pa O Pa Pa O O Pa O", "tags": "1011000011011110101110010000111011011111000100010111010000001110010100101121121211222112121112222122121112122222112222212112111112122121111222121111111111111111111111111111", "positions_angstrom": [[9.156, 2.168, 16.438], [8.443, 6.073, 7.909], [3.646, 5.414, 13.346], [2.279, 1.064, 12.883], [9.724, 2.888, 8.391], [2.887, 0.908, 8.095], [4.263, 3.494, 7.063], [10.034, 6.24, 5.9], [0.584, 9.241, 10.332], [2.295, 2.404, 17.228], [4.219, 4.968, 6.396], [0.927, 7.481, 19.273], [3.584, 1.749, 9.267], [3.062, 6.689, 10.973], [4.431, 7.832, 12.925], [7.697, 0.242, 5.92], [1.787, 2.232, 11.832], [8.454, 5.959, 6.276], [8.155, 2.691, 11.813], [1.873, 6.107, 19.396], [2.838, 4.108, 13.871], [3.634, 6.554, 8.258], [2.22, 6.694, 6.094], [9.183, 1.837, 9.48], [1.938, 1.7, 7.009], [7.77, 4.581, 5.686], [6.352, 8.117, 6.18], [4.83, 7.526, 6.036], [8.348, 5.71, 10.74], [5.241, 9.94, 10.367], [7.364, 4.061, 9.203], [3.028, 2.708, 6.307], [8.91, 8.761, 9.011], [8.598, 5.167, 9.227], [8.655, 2.882, 7.203], [9.784, 11.001, 18.686], [9.366, 8.004, 11.907], [4.364, 5.147, 16.309], [2.6, 1.999, 10.489], [9.224, 1.724, 11.072], [7.491, 9.409, 8.564], [9.236, 10.458, 5.477], [0.541, 7.594, 7.994], [10.076, 9.407, 11.641], [6.641, 9.567, 5.448], [3.904, 3.24, 8.655], [10.012, 4.357, 9.025], [6.784, 9.755, 9.953], [6.643, 8.289, 7.763], [4.145, 6.983, 9.768], [3.224, 6.801, 12.594], [0.004, 8.855, 16.725], [7.672, 0.173, 7.555], [6.976, 7.966, 13.637], [0.144, 10.117, 7.762], [0.609, 8.67, 5.593], [5.844, 3.1, 6.892], [0.024, 8.908, 8.842], [0.727, 7.261, 6.394], [7.322, 1.73, 5.368], [5.459, 8.314, 14.065], [7.487, 0.966, 13.789], [4.441, 8.603, 9.877], [1.306, 0.767, 5.837], [0.179, 10.134, 6.131], [1.136, 0.467, 13.896], [0.671, 2.4, 7.81], [1.758, 4.359, 15.046], [3.73, 6.478, 6.66], [7.495, 7.1, 5.634], [4.843, 0.833, 9.617], [7.357, 3.101, 6.275], [9.478, 5.551, 20.825], [4.329, 2.031, 20.811], [6.894, 7.367, 24.076], [5.664, 0.447, 20.353], [1.856, 10.452, 19.16], [8.042, 2.117, 24.504], [6.843, 2.259, 20.128], [8.368, 3.868, 22.691], [4.631, 5.593, 20.892], [9.818, 9.276, 20.843], [2.792, 5.613, 24.501], [0.394, 3.864, 22.498], [0.355, 9.116, 24.456], [1.57, 8.876, 17.924], [3.948, 6.973, 16.958], [8.043, 9.115, 24.504], [5.55, 3.915, 20.255], [5.643, 3.869, 22.491], [1.029, 8.168, 14.833], [0.31, 0.53, 20.4], [9.277, 7.451, 20.216], [6.894, 3.867, 24.077], [2.798, 9.12, 24.5], [5.602, 9.118, 24.445], [4.234, 9.119, 22.97], [6.932, 10.528, 18.789], [9.486, 9.118, 22.982], [2.797, 2.118, 24.5], [6.611, 5.359, 12.718], [3.114, 3.867, 22.683], [9.638, 7.452, 14.68], [2.038, 7.277, 16.323], [4.483, 0.482, 18.718], [3.118, 7.368, 22.691], [3.867, 2.955, 14.436], [4.233, 2.119, 22.97], [6.897, 0.366, 24.077], [0.353, 2.119, 24.458], [9.485, 2.118, 22.983], [1.647, 3.866, 24.08], [3.062, 1.844, 19.037], [9.601, 2.13, 20.833], [8.366, 7.37, 22.685], [5.597, 5.618, 24.448], [1.647, 7.367, 24.081], [5.644, 7.366, 22.489], [0.396, 7.37, 22.497], [6.999, 3.418, 17.458], [3.117, 0.37, 22.684], [3.294, 6.676, 18.875], [5.152, 10.316, 11.934], [1.652, 0.367, 24.082], [0.368, 9.75, 13.049], [8.67, 7.885, 16.436], [3.449, 9.101, 17.231], [1.52, 2.329, 20.182], [4.758, 9.118, 20.77], [0.35, 5.622, 24.449], [7.391, 7.894, 20.273], [8.04, 5.62, 24.5], [4.231, 5.617, 22.972], [5.552, 7.308, 20.194], [5.601, 2.12, 24.444], [5.119, 7.703, 15.525], [8.994, 6.989, 18.265], [0.27, 3.973, 20.382], [5.509, 7.837, 18.153], [8.37, 0.367, 22.691], [0.396, 0.366, 22.501], [5.645, 0.366, 22.491], [8.065, 5.182, 17.804], [9.481, 5.62, 22.976], [7.467, 9.407, 16.389], [0.625, 3.573, 16.706], [8.398, 6.488, 13.015], [7.503, 6.26, 16.272], [6.674, 5.322, 19.331], [0.214, 2.142, 11.564], [6.546, 3.14, 14.637], [2.094, 3.64, 12.508], [5.267, 2.662, 11.932], [4.398, 3.402, 18.633], [5.225, 9.879, 14.522], [5.38, 1.29, 16.206], [8.253, 1.806, 18.463], [1.231, 4.897, 18.461], [9.068, 0.152, 11.438], [9.697, 4.831, 16.344], [5.384, 5.995, 10.133], [5.045, 3.295, 16.396], [9.453, 3.685, 18.69], [1.859, 7.308, 13.277], [8.577, 2.633, 14.285], [0.162, 1.677, 14.338], [6.37, 4.299, 11.015], [5.392, 1.28, 13.459], [9.12, 4.598, 13.65], [1.784, 10.044, 15.038], [5.523, 9.752, 17.066], [1.746, 5.358, 20.792]]}, "run_times": ["melt and quench of 2 cells with the learned potential PET-MAD, 64 runs (172 atoms): 2,159 to 5,336 s each on 4 vCPUs (AMD EPYC, Intel Xeon).", "r²SCAN relaxation, 128 runs (172 atoms): 265 to 5,356 s each on 16 vCPUs (AMD EPYC, Intel Xeon).", "HSE06 single point, 4 runs (172 atoms): 489 to 1,378 s each on 16 vCPUs (AMD EPYC, Intel Xeon)."]}